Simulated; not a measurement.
{"formula": "CsBi4Te6", "space_group": "C2/m", "property": "relaxed structure and ground state", "method": {"name": "PBEsol", "program": "VASP 6.6.1", "in_general": "The crystal is relaxed with density functional theory in VASP, a plane-wave PAW code, using PBEsol, a GGA functional, with spin. DFT starts from a learned potential's guess (PET-MAD or PET-OMat) where that lies near the starting structure, and from the starting structure too where the guess goes far. A few collinear magnetic orders are tried wherever a moment survives, and the relaxation keeps the starting symmetry unless such an order lowers it. All this is at 0 K, for perfectly ordered crystals, without zero-point energy, spin–orbit coupling, a Hubbard U or long-range dispersion forces. VASP gives the energies, forces and stresses, and our own optimiser moves the atoms and the cell, with the stress corrected for the finite cutoff.", "caveats": ["Spin–orbit coupling, which is left out, may narrow or close this gap. In our tests on 266 insulators with bismuth, pooled over methods from PBE and r²SCAN to hybrids and G₀W₀, it took 0.45 eV off the gap in the median, and up to 1.7."]}, "values": {"volume_Å3_per_atom": 36.14, "density_g_per_cm3": 7.25, "formation_energy_eV_per_atom": -0.354, "band_gap_eV": 0.31, "least_direct_gap_eV": 0.37, "magnetic_order": "none"}, "structure": {"cell": {"a": 51.579, "b": 4.38, "c": 14.357, "beta": 101.35}, "sites": [["Cs", "4i", 0.0538, 0, 0.0111], ["Cs", "4i", 0.3133, 0, 0.984], ["Bi", "4i", 0.0152, 0, 0.293], ["Bi", "4i", 0.0402, 0, 0.6366], ["Bi", "4i", 0.1363, 0, 0.2512], ["Bi", "4i", 0.1632, 0, 0.592], ["Bi", "4i", 0.2641, 0, 0.2405], ["Bi", "4i", 0.2874, 0, 0.5872], ["Bi", "4i", 0.3849, 0, 0.2209], ["Bi", "4i", 0.4104, 0, 0.56], ["Te", "4i", 0.0804, 0, 0.2876], ["Te", "4i", 0.1049, 0, 0.6033], ["Te", "4i", 0.1237, 0, 0.9243], ["Te", "4i", 0.2022, 0, 0.2586], ["Te", "4i", 0.2253, 0, 0.5782], ["Te", "4i", 0.2398, 0, 0.9035], ["Te", "4i", 0.3241, 0, 0.2568], ["Te", "4i", 0.3467, 0, 0.5725], ["Te", "4i", 0.3777, 0, 0.8915], ["Te", "4i", 0.4424, 0, 0.2178], ["Te", "4i", 0.4672, 0, 0.5359], ["Te", "4i", 0.4927, 0, 0.8546]], "relaxed_in": "PBEsol", "starting_structure": "a measured one from the Crystallography Open Database", "before_relaxation": {"space_group": "C2/m", "cell": {"a": 51.68, "b": 4.385, "c": 14.458, "beta": 101.48}, "sites": [["Cs", "4i", 0.0544, 0, 0.0091], ["Cs", "4i", 0.313, 0, 0.984], ["Bi", "4i", 0.015, 0, 0.2875], ["Bi", "4i", 0.0395, 0, 0.636], ["Bi", "4i", 0.1362, 0, 0.2502], ["Bi", "4i", 0.1627, 0, 0.5917], ["Bi", "4i", 0.2647, 0, 0.2411], ["Bi", "4i", 0.2876, 0, 0.5888], ["Bi", "4i", 0.3856, 0, 0.2222], ["Bi", "4i", 0.4115, 0, 0.5632], ["Te", "4i", 0.0799, 0, 0.2845], ["Te", "4i", 0.1043, 0, 0.6001], ["Te", "4i", 0.1235, 0, 0.921], ["Te", "4i", 0.202, 0, 0.2563], ["Te", "4i", 0.2249, 0, 0.5766], ["Te", "4i", 0.2396, 0, 0.9015], ["Te", "4i", 0.3245, 0, 0.2572], ["Te", "4i", 0.3467, 0, 0.5726], ["Te", "4i", 0.3772, 0, 0.891], ["Te", "4i", 0.4426, 0, 0.2194], ["Te", "4i", 0.4678, 0, 0.5388], ["Te", "4i", 0.4924, 0, 0.8594]]}}, "measured": ["Measured at an unlisted temperature: a = 51.680 Å, b = 4.385 Å, c = 14.458 Å and β = 101.48° (Lin et al., Dalton Transactions, 2016; COD 7039715). The relaxed volume is 1.0% smaller. In the measured cell, the relaxed fractional coordinates put every atom within 0.08 Å of its measured place."], "notes_on_the_results": {"notes": ["Relaxed CsBi₄Te₆: space group C2/m, 44 atoms in the primitive cell, 36.14 Å³ per atom, 7.25 g/cm³", "Neighbours: Cs1 has 10 Te at 3.94 to 4.16 Å. Cs2 has 9 Te at 3.74 to 4.08 Å. Bi1 and Bi2 have 5 Te at 3.02 to 3.46 Å and 1 Bi at 3.21 Å. Bi3 and Bi5 have 6 Te at 2.99 to 3.38 Å [BiTe₆ octahedron, uneven bonds, angles 81 to 97°]. Bi4, Bi6, Bi7 and Bi8 have 6 Te at 2.97 to 3.33 Å [BiTe₆ octahedron, uneven bonds, angles 83 to 95°]. Te1 and Te7 have 4 Bi at 3.03 to 3.38 Å and 1 Cs at 3.85 to 3.94 Å. Te2, Te5 and Te8 have 6 Bi at 3.04 to 3.46 Å. Te3 and Te9 have 2 Bi at 2.99 to 3.00 Å (94° apart), 2 Te at 3.45 Å and 3 Cs at 3.81 to 4.16 Å. Te4 has 4 Bi (2 at 3.09, 1 at 3.26 and 1 at 3.38 Å) and 2 Cs at 4.06 Å. Te6 has 2 Bi at 2.99 Å (94° apart) and 3 Cs (1 at 3.74 and 2 at 4.08 Å). Te10 has 3 Bi (1 at 2.97 and 2 at 3.04 Å) and 2 Cs at 3.99 Å. Te11 has 5 Bi (1 at 3.02, 2 at 3.27 and 2 at 3.28 Å). Te12 has 2 Bi at 3.02 Å (93° apart) and 4 Cs (2 at 4.01 and 2 at 4.12 Å).", "DFT ends in this structure both from the starting structure and from a learned potential's guess.", "Formation energy: −0.354 eV per atom, from bcc Cs (space group Im-3m), rhombohedral Bi (space group R-3m) and trigonal Te (space group P3_121).", "Magnetism: no moments survive from a start with parallel spins.", "Band gap (PBEsol): 0.31 eV, indirect, from Γ to a point near k = (0.32, 0, −0.17). At their nearest, the two edges' k-points lie 0.08 Å⁻¹ apart. The least direct gap is 0.37 eV, at a point near k = (0.52, 0, −0.04). Spin–orbit coupling, which is left out, may narrow or close this gap. In our tests on 266 insulators with bismuth, pooled over methods from PBE and r²SCAN to hybrids and G₀W₀, it took 0.45 eV off the gap in the median, and up to 1.7. Here k is in the reciprocal axes of the conventional cell."]}, "run_times": {"this_calculation": ["The learned potential PET-MAD, first guess at the structure, which DFT may not use (44 atoms): 12 s on 4 vCPUs (AMD EPYC).", "VASP, PBEsol single point, 2 runs (44 atoms, 10 k-points, spin-polarised, light settings): 15 to 23 min each on 32 vCPUs.", "The learned potential PET-OMat, finite-difference Hessian to precondition DFT's relaxation, 3 runs (44 atoms): 13 to 18 s each on 4 vCPUs, summing to 46 s.", "VASP, PBEsol relaxation, 3 runs (44 atoms): from 41 min (10 k-points, 4 steps) to 2.3 h (20 k-points, 6 steps) on 32 vCPUs, summing to 4.4 h.", "VASP, PBEsol single point with band energies (44 atoms, 40 k-points, bands at 103 k-points): 2.1 h on 32 vCPUs (AMD EPYC).", "Together these used 228 vCPU-hours."]}}